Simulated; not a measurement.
{"step": "Si–H + HF → Si–F + H₂", "site": "a dangling bond on Si, backed by two Si and one O", "place": "0.7 Å into the Si from interface 1, the upper (001) face of Si under HfSiO₄", "stack": "HfSiO₄ on Si(001)", "series": ["a molecule that takes the H off one passivated site (at H108, a dangling bond on Si, backed by two Si and one O) in a stack of HfSiO₄ on Si(001), by the molecule", "the step X–H + HF → X–F + H₂ (X is the site's own atom), at the dangling bonds in a stack of HfSiO₄ on Si(001)"], "model": "The clean cell has 234 atoms and is 10.9 × 10.9 Å in the plane. It repeats 17 Å of Si and 16 Å of amorphous HfSiO₄, with no vacuum. The cell is a periodic stack of 17 Å of Si(001), at its own r²SCAN lattice in the plane, and 16 Å of amorphous HfSiO₄, of about 5.5 g/cm³. The channel's two faces have 24 Si–O and 4 Si–H bonds, and 2 Si–Si between their own atoms. The film has just enough oxygen to close every shell. The learned potentials NEP89 and PET-MAD melted the film and cooled it over about 160 ps, with restraints that kept the faces' chosen bonds, the layers and a small dipole, and kept it from crystallising. It was chosen from several such quenches for a clean gap and a weak field in the channel, in r²SCAN. r²SCAN made and undid 24 defects in it, to let it settle, and relaxed its atoms and its period. A real interface has many local structures, and this is only one model.", "method": "Plane-wave PAW DFT in our DFT code, with waves that fade out about a cutoff of 510 eV and end at 561, the one k-point (¼, ¼, ¼) and 0.01 eV of Gaussian smearing. A model of springs sketched routes for this step, with its possible partners and the sides from which they meet. A learned potential followed those, and proposed 2 routes. The meta-GGA r²SCAN took a single point at each one's top, and relaxed the ends of each, with all atoms free in a fixed lattice. It ran a climbing-image nudged elastic band of five inner images on 1 of them. The screened hybrid HSE06 then relaxed that route's ends and band again. The values in the double range-separated hybrid HISS are single points on HSE06's structures. The values in r²SCAN+rVV10 and the GGA RPBE are single points on r²SCAN's structures. The periodic images of each stage's fitted dipole are removed by this study's own model of layered dielectrics. Every functional's start, top and end were solved with a search for lower electronic states. This is one step at one site of one model, and another mechanism can be lower. The energies have no vibrations, tunnelling or temperature.", "known_errors": "Against 10 measured activation energies of H₂'s reaction with dangling bonds and of the H's loss, with zero-point terms, HSE06 was 0.35 eV off on average (16% of their size). That missed our marks, but beat predicting no change between like cases. The others' mean misses were: HISS 0.36 eV (17%), r²SCAN 0.39 eV (18%). At the Si and Ge of a channel, its barriers counted from H₂ in the gas were on average 0.33 eV too low (21%), and its energies to free an H atom 0.48 eV too high (18%). Some of the measured barriers count from H₂ dissolved in the oxide, which could move that first error by 0.1 eV (6%) either way. Those are all in Si, SiGe, SiC or SiO₂, and no other material's, passivant's or step's energy was checked. In 162 cases drawn at random, a wider search from another seed found a top over 0.1 eV lower in r²SCAN for 11, by up to 1.05 eV (65% of its barrier). In 124 cases, VASP's r²SCAN barrier on the same structures differed by 0.01 eV on average (0.9%). A site alone was relaxed once from the clean stack's structure, with no search for lower forms. ", "conventions": "The reaction energy is the end's less the start's. Each is this route's own local minimum, with the reactants or the products side by side, and their lowest form can lie well under it. Atoms keep their numbers in the clean stack, but for added ones and the site's own H, which follow those, and z runs across the layers. Each near atom is given in one periodic image, so a bond may cross the cell's edge. An IAO charge is an atom's charge in our DFT code's intrinsic atomic orbitals.", "bonds_in_HSE06": {"broken": ["Si97–H235", "Hf178–F236", "F236–H237"], "formed": ["Si97–F236", "H235–H237"]}, "barrier_eV": {"HSE06": 0.62, "HISS": 0.64, "r²SCAN": 0.48, "r²SCAN+rVV10": 0.46, "RPBE": 0.4}, "reverse_barrier_eV": {"HSE06": 1.6, "HISS": 1.67, "r²SCAN": 1.48, "r²SCAN+rVV10": 1.44, "RPBE": 1.45}, "reaction_energy_eV": {"HSE06": -0.99, "HISS": -1.04, "r²SCAN": -1.0, "r²SCAN+rVV10": -0.98, "RPBE": -1.05}, "eV over the neutral passivated site alone and HF in the gas": {"start": {"HSE06": 0.24, "HISS": 0.2, "r²SCAN": -0.01, "r²SCAN+rVV10": -0.19, "RPBE": 0.67}, "top": {"HSE06": 0.86, "HISS": 0.84, "r²SCAN": 0.47, "r²SCAN+rVV10": 0.27, "RPBE": 1.07}, "end": {"HSE06": -0.74, "HISS": -0.84, "r²SCAN": -1.01, "r²SCAN+rVV10": -1.17, "RPBE": -0.37}}, "eV over the neutral passivated site alone and H₂ in the gas": {"start": {"HSE06": 1.31, "HISS": 1.32, "r²SCAN": 1.26, "r²SCAN+rVV10": 1.13, "RPBE": 1.65}, "top": {"HSE06": 1.93, "HISS": 1.96, "r²SCAN": 1.74, "r²SCAN+rVV10": 1.59, "RPBE": 2.05}, "end": {"HSE06": 0.32, "HISS": 0.28, "r²SCAN": 0.26, "r²SCAN+rVV10": 0.15, "RPBE": 0.6}}, "reaction_energy_between_the_separated_parts_eV": {"HSE06": -1.07, "HISS": -1.12, "r²SCAN": -1.27, "r²SCAN+rVV10": -1.32, "RPBE": -0.98}, "agreement_of_the_functionals": {"spread_of_the_barrier": "0.24 eV, or 39% of HSE06's barrier", "all_give_the_reaction_energy_one_sign": true}, "paths": {"HSE06": {"distance_along_it_angstrom": [0.0, 1.17, 2.54, 3.83, 4.91, 6.01, 6.81], "uncorrected_energy_eV": [0.0, 0.46, 0.56, 0.66, -0.66, -0.95, -0.99], "lengths_angstrom": {"Si97–H235": [1.52, 1.73, 2.57, 3.12, 3.18, 3.55, 3.9], "Si97–F236": [3.05, 3.01, 3.11, 2.5, 1.63, 1.61, 1.61], "Hf178–F236": [2.35, 2.11, 2.04, 2.15, 3.1, 3.48, 3.67], "H235–H237": [1.3, 0.85, 0.75, 0.75, 0.74, 0.74, 0.74], "F236–H237": [0.97, 1.47, 2.2, 2.42, 2.13, 2.28, 2.29]}}, "r²SCAN": {"distance_along_it_angstrom": [0.0, 1.19, 2.24, 3.83, 5.21, 6.64, 6.74], "uncorrected_energy_eV": [0.0, 0.37, 0.43, 0.52, -0.86, -1.0, -1.0], "lengths_angstrom": {"Si97–H235": [1.53, 1.72, 2.35, 3.15, 3.35, 3.88, 3.9], "Si97–F236": [3.06, 3.01, 3.12, 2.48, 1.62, 1.61, 1.61], "Hf178–F236": [2.32, 2.12, 2.04, 2.15, 3.28, 3.65, 3.64], "H235–H237": [1.28, 0.86, 0.76, 0.75, 0.74, 0.74, 0.74], "F236–H237": [0.98, 1.44, 2.07, 2.43, 2.2, 2.35, 2.3]}}}, "hydrogen's_vibrations_in_r²SCAN": {"moving_atoms_with_all_others_held": ["H235", "H237"], "harmonic_modes_per_cm": {"start": [619, 713, 920, 1104, 1899, 2757], "top": [261, 302, 351, 415, 464, 4345], "end": [139, 280, 332, 440, 566, 4391]}, "note": "The top's unstable mode needs atoms that are held here, so it isn't among these, and the top's zero-point term keeps a mode too many.", "zero_point_energy_to_add_eV": {"barrier": {"H": -0.116, "D": -0.082}, "reverse_barrier": {"H": -0.001, "D": 0.0}, "reaction_energy": {"H": -0.116, "D": -0.082}}}, "rates": {"about": "Estimates as (kT/h) exp(−barrier/kT), with any zero-point term above, and with no entropy or tunnelling. They are for atoms that already lie as at that end, so the supply of a reactant isn't in them. A barrier under 0.15 eV has none, nor has a path with no top between its ends, or an end that is held or that lies over a dip. The isotope ratio is from the harmonic partition functions of the modes above. An error of 0.1 eV is a factor of 18 at 125 °C, and of 6 at 400 °C.", "forward at 125 °C": {"log10_per_second": {"HSE06": 6.5, "HISS": 6.3, "r²SCAN": 8.3, "r²SCAN+rVV10": 8.6, "RPBE": 9.3}, "spread_in_decades": 3.0, "rate_over_that_with_D_for_every_moving_H": 1.4}, "forward at 400 °C": {"log10_per_second": {"HSE06": 9.4, "HISS": 9.2, "r²SCAN": 10.4, "r²SCAN+rVV10": 10.6, "RPBE": 11.0}, "spread_in_decades": 1.8, "rate_over_that_with_D_for_every_moving_H": 1.0}, "reverse at 125 °C": {"log10_per_second": {"HSE06": -7.3, "HISS": -8.2, "r²SCAN": -5.8, "r²SCAN+rVV10": -5.3, "RPBE": -5.4}, "spread_in_decades": 2.9, "rate_over_that_with_D_for_every_moving_H": 1.0}, "reverse at 400 °C": {"log10_per_second": {"HSE06": 1.2, "HISS": 0.7, "r²SCAN": 2.1, "r²SCAN+rVV10": 2.4, "RPBE": 2.3}, "spread_in_decades": 1.7, "rate_over_that_with_D_for_every_moving_H": 1.0}}, "electrons_in_HSE06": {"gap of Si, eV": 1.13, "start": {"iao_charges": {"H235": -0.15, "F236": -0.43, "H237": 0.43, "Si97": 0.69}}, "top": {"iao_charges": {"H235": 0.0, "F236": -0.6, "H237": 0.01, "Si97": 0.92}, "localised orbitals over the valence edge of Si": [{"eV": 1.33, "spin": "both", "filling": 0.0, "largest_shares": {"Si97": 0.2, "Si81": 0.04, "Si94": 0.04, "Si78": 0.04}}]}, "end": {"iao_charges": {"H235": 0.03, "F236": -0.54, "H237": -0.03, "Si97": 1.1}}}, "ends_in_HSE06": {"start": [{"atom": "H235", "bonds_angstrom": {"Si97": 1.521}}, {"atom": "F236", "bonds_angstrom": {"H237": 0.969, "Hf178": 2.346}, "bond_angles_degrees": [119.9]}, {"atom": "H237", "bonds_angstrom": {"F236": 0.969}}, {"atom": "Si97", "bonds_angstrom": {"H235": 1.521, "O107": 1.647, "Si94": 2.296, "Si91": 2.325}, "bond_angles_degrees": [103.9, 104.5, 109.0, 110.0, 110.8, 117.8]}], "end": [{"atom": "H235", "bonds_angstrom": {"H237": 0.743}}, {"atom": "F236", "bonds_angstrom": {"Si97": 1.606}}, {"atom": "H237", "bonds_angstrom": {"H235": 0.743}}, {"atom": "Si97", "bonds_angstrom": {"F236": 1.606, "O107": 1.641, "Si91": 2.297, "Si94": 2.309}, "bond_angles_degrees": [102.4, 106.2, 108.2, 109.0, 111.2, 119.4]}]}, "near_atoms_in_HSE06_angstrom": {"start": {"H237": [1.49, -0.72, -0.4], "H235": [1.25, 0.56, -0.4], "F236": [1.71, -1.66, -0.49], "O170": [1.21, -1.39, 1.96], "O115": [-1.05, -2.4, 0.56], "Si104": [-1.35, -2.43, -1.06], "O223": [1.83, 1.39, 1.9], "Si97": [2.11, 1.2, -1.48], "O113": [-0.48, 2.95, 0.14], "O154": [-1.23, 1.36, 2.38], "Si95": [-2.15, -0.47, -2.26], "Si138": [1.97, -0.09, 2.61], "Hf214": [0.12, 2.67, 2.02], "Si94": [0.6, 2.41, -2.73], "O185": [-1.13, -0.94, 3.35], "O112": [-3.34, 1.76, 0.18], "Hf178": [2.75, -2.78, 1.29], "O107": [3.12, 2.22, -0.67], "Si101": [-3.77, 0.85, -1.12], "Si96": [0.44, -3.17, -2.49], "O192": [3.46, -0.65, 2.32], "Si156": [-2.1, 0.43, 3.52], "Si91": [3.38, -0.4, -2.58], "O133": [-3.52, 0.62, 2.55], "Si83": [1.89, -1.8, -3.79], "O110": [2.65, -4.04, -0.18], "Si219": [-3.92, 1.96, 1.67], "O111": [4.34, -1.79, 0.33], "Si99": [1.75, -4.72, -1.34], "Si100": [4.97, -1.42, -1.13], "Si98": [4.24, 3.4, -1.08]}, "top, those over 0.1 Å from the start": {"H237": [0.0, 0.0, 0.0], "H235": [-0.38, 0.63, -0.1], "F236": [2.16, -1.06, -0.32], "O170": [1.15, -1.3, 1.99], "O223": [1.78, 1.51, 1.88], "Si97": [2.29, 1.05, -1.64], "O113": [-0.54, 3.02, 0.19], "O154": [-1.3, 1.47, 2.43], "Si138": [1.92, 0.02, 2.57], "Hf214": [0.06, 2.77, 2.08], "Si94": [0.6, 2.29, -2.62], "Hf178": [2.7, -2.53, 1.15], "O107": [3.2, 2.08, -0.8], "O192": [3.42, -0.51, 2.21], "Si91": [3.52, -0.59, -2.6], "O110": [2.62, -3.88, -0.26], "O111": [4.59, -1.85, 0.43], "Si100": [5.12, -1.49, -1.06]}, "end, those over 0.1 Å from the start": {"H237": [-0.85, 0.06, -0.04], "H235": [-1.2, 0.51, 0.44], "F236": [1.41, 0.17, -0.41], "Si97": [2.13, 1.09, -1.51], "O110": [2.49, -3.76, -0.27], "O111": [4.26, -1.73, 0.31]}}, "run_times": ["r²SCAN relaxation in our DFT code (234 atoms): 97 s on 16 vCPUs (AMD EPYC).", "r²SCAN single point with a search for lower states in our DFT code, 5 runs (234 to 236 atoms): 191 to 470 s each on 16 vCPUs (AMD EPYC, AMD EPYC 9755).", "sketches of the reaction's routes from a model of springs: 4 s on 2 vCPUs (AMD EPYC).", "searches for saddles and their ends with a learned potential, and not DFT (236 atoms): 211 s on one shared H100.", "r²SCAN single point in our DFT code, 2 runs (236 atoms): 46 to 121 s each on 16 vCPUs (AMD EPYC, AMD EPYC 9755).", "r²SCAN relaxation of a reaction's end in our DFT code, 5 runs (234 to 236 atoms): 83 to 244 s each on 16 vCPUs (AMD EPYC, AMD EPYC 9755, Intel Xeon).", "r²SCAN elastic band in our DFT code (236 atoms): 1,871 s on 16 vCPUs (AMD EPYC).", "HSE06 relaxation in our DFT code (234 atoms): 419 s on 16 vCPUs (AMD EPYC).", "HSE06 single point with a search for lower states in our DFT code (234 atoms): 46 s on one H200.", "HSE06 relaxation of a reaction's end in our DFT code (236 atoms): 871 s on 16 vCPUs (Intel Xeon).", "HSE06 relaxation of a reaction's end in our DFT code, 2 runs (234 to 236 atoms): 17 to 18 s each on one H100.", "HSE06 elastic band in our DFT code (236 atoms): 7,208 s on 32 vCPUs (Intel Xeon).", "HSE06 single point with a search for lower states in our DFT code, 4 runs (234 to 236 atoms): 1,180 to 2,115 s each on 32 vCPUs (AMD EPYC, AMD EPYC 9755, Intel Xeon).", "HISS single point with a search for lower states in our DFT code, 4 runs (234 to 236 atoms): 1,263 to 1,836 s each on 32 vCPUs (AMD EPYC, Intel Xeon).", "HISS single point with a search for lower states in our DFT code (234 atoms): 94 s on one H100.", "RPBE single point with a search for lower states in our DFT code, 5 runs (234 to 236 atoms): 122 to 333 s each on 16 vCPUs (AMD EPYC, Intel Xeon).", "r²SCAN+rVV10 single point with a search for lower states in our DFT code, 5 runs (234 to 236 atoms): 118 to 386 s each on 16 vCPUs (AMD EPYC, Intel Xeon).", "r²SCAN displacements of hydrogen in our DFT code, 3 runs (236 atoms): 286 to 693 s each on 16 vCPUs (AMD EPYC, Intel Xeon)."]}